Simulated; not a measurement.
{"formula": "Nb3RuIr2", "space_group": "Cmmm", "property": "Mössbauer parameters", "of": {"nucleus": "99Ru"}, "method": {"name": "r²SCAN", "program": "dft", "known_error": "In our tests its isomer shifts missed 11 measured ones by 0.06 mm/s on average, of a range of 1.9."}, "notes": ["The parameters are for atoms at rest. Velocities are for the γ ray of 89.4 keV. The coupling is eQVzz, for the excited level's tabulated quadrupole moment Q of +231 mb (Stone, IAEA, INDC(NDS)-0833, 2021).", "The isomer shift is against Ru metal, from the density at the nucleus by a straight line that is fitted to the measured shifts of 11 sites. Four of those are complex ions, which we calculated in salts of our own choice. We haven't compared this nucleus's calculated couplings with measured ones.", "Spin–orbit coupling is left out, which can move the gradients at and beside Ir. In our tests it moved some heavy elements' by next to nothing, and Bi's in Bi₂Se₃ by over half."], "values": {"sites": {"Ru": {"isomer_shift_mm_per_s": -0.02, "quadrupole_coupling_mm_per_s": 0.42, "Vzz_1e21_V_per_m2": 5.43, "asymmetry": 0.02, "Vzz_axis": "along c"}}}, "structure": {"cell": {"a": 4.103, "b": 12.307, "c": 3.763}, "sites": [["Nb", "2a", 0, 0, 0], ["Nb", "4i", 0, 0.3342, 0], ["Ru", "2c", 0.5, 0, 0.5], ["Ir", "4j", 0, 0.1681, 0.5]], "relaxed_in": "r²SCAN", "starting_structure": "a calculated one from the Alexandria database"}, "ground_state": {"method": "r²SCAN", "program": "dft", "energy_above_hull_meV_per_atom": 66, "magnetic_order": "none"}, "notes_on_the_results": {"notes": ["By Löwdin's projections, Ru's d orbitals hold 7.33 electrons, and dxy + dx²−y² − (dxz + dyz)/2 − dz² is −0.03, with z along the axis of Vzz. These counts move charge from anions to cations, so they compare only between sites with like neighbours, and to about 0.03 electron. A positive imbalance makes Vzz more positive, but uneven p orbitals, which aren't counted, often outweigh it."]}, "run_times": {"this_property": ["r²SCAN single point with electric field gradients (6 atoms, 4,200 k-points): 20 s on 16 vCPUs (AMD EPYC).", "r²SCAN single point with electric field gradients (6 atoms, 1,944 k-points): 28 s on 4 vCPUs (AMD EPYC).", "r²SCAN single point (6 atoms, 864 k-points): 16 s on 4 vCPUs (AMD EPYC).", "Together these used 8.3 vCPU-minutes."]}}